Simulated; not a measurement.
{"formula": "K2Sn2S5", "space_group": "C2/c", "property": "relaxed structure and ground state", "method": {"name": "PBE0", "program": "dft", "in_general": "The crystal is relaxed with density functional theory in a plane-wave PAW code, using PBE0, a hybrid functional with a quarter of exact exchange, with spin. DFT starts from a learned potential's guess (PET-MAD or PET-OMat) where that lies near the starting structure, and from the starting structure too where the guess goes far. A few collinear magnetic orders are tried wherever a moment survives, and the relaxation keeps the starting symmetry unless such an order lowers it. All this is at 0 K, for perfectly ordered crystals, without zero-point energy, spin–orbit coupling, a Hubbard U or long-range dispersion forces. Here r²SCAN relaxes each crystal first and searches its magnetic orders. PBE0 then relaxes it again on a coarser k-mesh, and its energy is corrected to the usual mesh by the change that r²SCAN shows between the two. In HSE06, where we tested it, that leaves an error of about 2 meV per atom in an insulator, and up to 20 in a metal. Where both functionals give a crystal no moments and a gap of over 0.15 eV, and r²SCAN shows that the coarser mesh displaces its structure, that is corrected in the same way."}, "structure": {"cell": {"a": 11.172, "b": 7.948, "c": 11.598, "beta": 108.37}, "sites": [["K", "8f", 0.2178, 0.1682, 0.3164], ["Sn", "8f", 0.0945, 0.3471, 0.9424], ["S", "4e", 0, 0.8088, 0.25], ["S", "8f", 0.0147, 0.3664, 0.1142], ["S", "8f", 0.1963, 0.0553, 0.036]], "relaxed_in": "PBE0", "starting_structure": "a calculated one from the Materials Project", "before_relaxation": {"space_group": "C2/c", "cell": {"a": 11.124, "b": 7.84, "c": 11.684, "beta": 108.38}, "sites": [["K", "8f", 0.2193, 0.165, 0.3168], ["Sn", "8f", 0.0939, 0.3439, 0.9422], ["S", "4e", 0, 0.8164, 0.25], ["S", "8f", 0.0191, 0.3687, 0.1175], ["S", "8f", 0.1964, 0.0512, 0.0379]]}}, "values": {"volume_Å3_per_atom": 27.15, "density_g_per_cm3": 3.23, "formation_energy_eV_per_atom": -0.845, "band_gap_eV": 3.11, "least_direct_gap_eV": 3.34, "magnetic_order": "none"}, "notes_on_the_results": {"notes": ["Relaxed K₂Sn₂S₅: space group C2/c, 18 atoms in the primitive cell, 27.15 Å³ per atom, 3.23 g/cm³", "Neighbours: K has 9 S at 3.13 to 3.97 Å and 1 Sn at 3.88 Å. Sn has 5 S at 2.40 to 2.66 Å [SnS₅ trigonal bipyramid]. S1 has 2 Sn at 2.48 Å (120° apart) and 4 K (2 at 3.65 and 2 at 3.67 Å). S2 has 2 Sn at 2.43 and 2.57 Å (97° apart) and 4 K at 3.13 to 3.97 Å. S3 has 2 Sn at 2.40 and 2.66 Å (92° apart) and 3 K (1 at 3.18, 1 at 3.31 and 1 at 3.50 Å). The shortest Sn–Sn distance is 3.65 Å.", "Formation energy: −0.845 eV per atom, from bcc K (space group Im-3m), grey Sn (space group Fd-3m) and orthorhombic S₈ (space group Fddd).", "Magnetism: no moments.", "r²SCAN had relaxed the crystal to 26.86 Å³ per atom.", "Band gap (PBE0): 3.11 eV, indirect, from the zone-boundary point k = (1, 0, 0) to Γ. The least direct gap is 3.34 eV, at Γ. On this structure r²SCAN's gap is 1.92 eV, and its least direct gap is 2.16 eV. Here k is in the reciprocal axes of the conventional cell."]}, "run_times": {"this_calculation": ["r²SCAN single point, 2 runs (18 atoms): 7 s (15 k-points) and 17 s (24 k-points, spin-polarised) on 4 vCPUs (AMD EPYC).", "r²SCAN single point, 2 runs (18 atoms, 96 k-points): 6 to 8 s each on 16 vCPUs (AMD EPYC).", "r²SCAN relaxation (18 atoms, 24 k-points, 5 steps): 7 s on 16 vCPUs (AMD EPYC).", "PBE0 relaxation (18 atoms, 15 k-points, 7 steps): 58 s on 16 vCPUs (AMD EPYC).", "r²SCAN single point with band energies (18 atoms, 24 k-points, bands at 51 k-points): 7 s on 16 vCPUs (AMD EPYC).", "r²SCAN single point with band energies (18 atoms, 24 k-points, bands at 10 k-points): 10 s on 4 vCPUs (AMD EPYC).", "PBE0 single point with band energies (18 atoms, 24 k-points, bands at 2 k-points): 33 s on 32 vCPUs (AMD EPYC).", "Together these used 43 vCPU-minutes."]}}